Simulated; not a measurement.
{"formula": "GaAlP2", "space_group": "I-42d", "property": "orbital make-up of the electronic states", "method": {"name": "r²SCAN, with Löwdin's projections of the states", "program": "our DFT code", "known_error": "In our tests on 61 crystals, our DFT code and VASP agreed within 0.05 eV on a centre and 1 point on a share nine times in ten, but another choice of orbitals often changes a share by 10 to 60% of itself, and typically moves a centre by 0.1 eV, or by 0.3 for an early metal's d and 0.7 for a metal's p."}, "notes": ["Our DFT code projects the states on free atoms' orbitals, made orthogonal by Löwdin's method, and our own script averages over energy, so counts and shares are approximate.", "A shell's centre is the mean energy of the middle 80% of its filled states, over all its element's atoms, and its marks are the means around their 10% and 90% points. Its count includes its share of the bonds, so a formally empty shell has one too.", "Energies are from the valence-band top, and states are counted down to −17 eV. A shell may have gaps between its marks, so its centre is a mean and needn't be a level. Weight in a distant band can pull a mark far out, and the centre too.", "The shares of the highest filled and the lowest empty state are means over any states that are degenerate with them. Those within 0.3 eV can differ, since a flatter band nearby can outweigh that state.", "The rest of the states lies in shells that aren't named, such as most elements' outer s, or in no orbital, as between the atoms.", "The remaining notes are on the crystal's structure and ground state.", "The gap in r²SCAN is typically 20 to 30% too narrow, by our tests."], "structure": {"cell": {"a": 5.465, "c": 10.935}, "sites": [["Ga", "4a", 0, 0, 0], ["Al", "4b", 0, 0, 0.5], ["P", "8d", 0.2496, 0.25, 0.125]], "relaxed_in": "r²SCAN", "starting_structure": "a calculated one from the Alexandria database"}, "values": {"filled_shells": {"Ga 4s": {"electrons_per_atom": 1.0, "centre_eV": -6.98, "lower_mark_eV": -11.5, "upper_mark_eV": -3.7}, "Ga 4p": {"electrons_per_atom": 1.9, "centre_eV": null, "lower_mark_eV": null, "upper_mark_eV": -1.2}, "Al 3p": {"electrons_per_atom": 1.7, "centre_eV": null, "lower_mark_eV": null, "upper_mark_eV": -1.3}, "P 3p": {"electrons_per_atom": 3.9, "centre_eV": -2.72, "lower_mark_eV": -5.7, "upper_mark_eV": -0.9}}, "shares_within_0.3_eV_of_the_valence_band_top_percent": {"P 3p": 85, "Ga 4p": 7, "Al 3p": 5, "the rest": 3}, "shares_within_0.3_eV_of_the_conduction_band_bottom_percent": {"Al 3p": 28, "Ga 4p": 25, "P 3p": 7, "Ga 4s": 6, "the rest": 34}, "shares_of_the_highest_filled_state_percent": {"P 3p": 89, "Ga 4p": 5, "Al 3p": 3, "the rest": 3}, "shares_of_the_lowest_empty_state_percent": {"Al 3p": 32, "Ga 4p": 30, "the rest": 38}}, "ground_state": {"method": "r²SCAN", "program": "our DFT code", "energy_above_hull_meV_per_atom": 4, "magnetic_order": "none"}, "notes_on_the_results": {"notes": ["Part of Ga 4p lies far down, among the s bands, which pull its lower mark down to −10.6 eV, and can pull its centre too, which comes out at −4.43 eV, so neither is given as a value.", "Part of Al 3p lies far down, among the s bands, which pull its lower mark down to −10.8 eV, and can pull its centre too, which comes out at −4.60 eV, so neither is given as a value."]}, "run_times": {"this_property": ["Our DFT code, r²SCAN single point with density of states (8 atoms, 5×5×5 k-mesh, 12×12×12 k-mesh for the density of states): 8 s on 16 vCPUs (AMD EPYC)."]}}